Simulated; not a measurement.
{"formula": "Y3Sb2Se", "space_group": "Immm", "property": "relaxed structure and formation energy", "method": {"name": "r²SCAN+rVV10", "program": "dft", "known_error": "On compounds with a large volume per atom in our tests, it missed measured formation enthalpies by 0.06 eV per atom and volumes by 1.7% on average. Its competing phases and elements may have used one too. Put on one zero, their energies agreed within 0.13 meV per atom in nine of ten, but about one magnetic run in fifty ended in another state."}, "notes": ["A learned potential took the relaxation's first steps, and DFT finished it. No distortion of lower symmetry was looked for, except any that an order of spins or orbitals brings, so the crystal may be unstable against one.", "The values with spin–orbit coupling rest on a further run, with no atom moved. All the others leave it out.", "The hull is built from a list of measured and predicted phases of these elements, in the same method. Most of those were relaxed by a learned potential and then loosely by DFT, which in a few left the potential's cell as it was.", "In our tests the cohesive energies of 22 transition metals missed by 0.4 eV per atom on average, and a compound carries its elements' errors in proportion.", "The states at the Fermi level are averaged over about 0.1 eV.", "A label such as Y1 counts that element's sites, in the structure's order.", "The formation energy is relative to hcp Y (ferromagnetic in r²SCAN+rVV10, unlike the real metal; the moments lower that metal by about 40 meV per Y atom), rhombohedral Sb and trigonal Se.", "Our list of phases has no other structure of this formula, so none was compared."], "structure": {"cell": {"a": 4.276, "b": 6.056, "c": 12.797}, "sites": [["Y", "2a", 0, 0, 0], ["Y", "4i", 0, 0, 0.3382], ["Sb", "4j", 0.5, 0, 0.1683], ["Se", "2d", 0.5, 0, 0.5]], "relaxed_in": "r²SCAN+rVV10", "before_relaxation": {"source": "a calculated one from the Open Quantum Materials Database", "space_group": "Immm", "cell": {"a": 4.293, "b": 6.083, "c": 12.843}, "sites": [["Y", "2a", 0, 0, 0], ["Y", "4i", 0, 0, 0.3391], ["Sb", "4j", 0.5, 0, 0.1687], ["Se", "2d", 0.5, 0, 0.5]]}}, "values": {"formation_energy_eV_per_atom": -1.635, "energy_above_hull_meV_per_atom": 0, "cohesive_energy_eV_per_atom": 5.19, "band_gap_eV": 0.0, "states_at_fermi_level_per_eV_per_atom": 0.28, "unenhanced_sommerfeld_coefficient_mJ_per_K2_per_mol_of_atoms": 0.66, "density_g_per_cm3": 5.91, "volume_Å3_per_atom": 27.62, "magnetic_order": "none", "formation_energy_with_spin_orbit_eV_per_atom": -1.635, "band_gap_with_spin_orbit_eV": 0.0, "states_at_fermi_level_with_spin_orbit_per_eV_per_atom": 0.28, "dimensions_of_bonding": 3, "is_polar": false, "nearest_neighbours_Å": {"Y–Se": 2.98, "Y–Sb": 3.03}, "neighbours": {"Y1": "2 Se at 3.03 Å and 4 Sb at 3.03 Å", "Y2": "2 Se at 2.98 Å and 4 Sb (2 at 3.03 and 2 at 3.05 Å)", "Sb": "6 Y (4 at 3.03 and 2 at 3.05 Å) [octahedron]", "Se": "6 Y (4 at 2.98 and 2 at 3.03 Å) [SeY₆ octahedron]"}, "lowest_mixture_of_other_formulas": [{"formula": "Y6Sb5Se", "space_group": "C2/m", "share_of_atoms": 0.8, "formation_energy_eV_per_atom": -1.53, "structure_is_from": "Alexandria"}, {"formula": "YSe", "space_group": "Fm-3m", "share_of_atoms": 0.2, "formation_energy_eV_per_atom": -2.041, "structure_is_from": "the Materials Project"}], "energy_above_that_mixture_meV_per_atom": -2}, "notes_on_the_results": {"notes": ["The relaxed crystal is itself among the listed phases, one from OQMD.", "No lower state came from starting with parallel spins."]}, "run_times": {"relaxation_and_ground_state": ["The learned potential PET-MAD, first guess at the structure, which DFT may not use (6 atoms): 8 s on 4 vCPUs (AMD EPYC).", "r²SCAN+rVV10 single point, 5 runs (6 atoms): from 5 s (192 k-points, light settings) to 13 s (540 k-points) on 4 vCPUs, summing to 51 s.", "r²SCAN+rVV10 relaxation (6 atoms, 240 k-points, 4 steps): 9 s on 4 vCPUs (Intel Xeon 6975P-C).", "r²SCAN+rVV10 single point with band energies (6 atoms, 243 k-points, bands at 210 k-points): 34 s on 4 vCPUs (Intel Xeon Platinum 8259CL).", "r²SCAN+rVV10 single point with density of states (6 atoms, 135 k-points, 1,080-point k-mesh for the density of states): 36 s on 4 vCPUs (AMD EPYC 7R43).", "r²SCAN+rVV10+SOC single point with density of states (6 atoms, 135 k-points, 1,080-point k-mesh for the density of states): 49 s on 4 vCPUs (Intel Xeon 6975P-C).", "Together these used 12 vCPU-minutes."]}}